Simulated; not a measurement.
{"formula": "Ba3In2Ge4", "space_group": "C2/m", "property": "Bader charges", "method": {"name": "r²SCAN, with Bader's analysis of the density", "program": "our DFT code", "known_error": "In our tests on over 100 crystals, our DFT code's and VASP's mean charges of an element differed by 0.01 e in the median, and by about 0.3 e at most, in perchlorates, where our DFT code's match a calculation with all the electrons."}, "notes": ["Sites are numbered by element in the order of the structure's list, and are given only where an element's atoms differ by 0.05 e or more.", "A Bader charge is not an oxidation state: in a salt it's usually smaller, and in an alloy it also counts how the atoms share the space.", "Our own script averages the atoms' charges, and gives any maximum of the density on a bond between two like atoms of a non-metal or metalloid to those atoms.", "Electrons between the atoms, as in an electride, count as an atom's unless the density has a maximum there."], "structure": {"cell": {"a": 12.987, "b": 4.533, "c": 9.317, "beta": 92.32}, "sites": [["Ba", "2a", 0, 0, 0], ["Ba", "4i", 0.3372, 0, 0.3296], ["In", "4i", 0.3688, 0, 0.7027], ["Ge", "4i", 0.0314, 0, 0.373], ["Ge", "4i", 0.2972, 0, 0.9741]], "relaxed_in": "r²SCAN", "starting_structure": "a calculated one from the Alexandria database"}, "values": {"mean_charges_e": {"Ba": 1.21, "In": -0.26, "Ge": -0.78}, "charges_of_unlike_sites_e": {"Ge1": -0.83, "Ge2": -0.73}, "mean_basin_volumes_Å3": {"Ba": 29.6, "In": 31.3, "Ge": 30.7}}, "ground_state": {"method": "r²SCAN", "program": "our DFT code", "energy_above_hull_meV_per_atom": 52, "magnetic_order": "none"}, "run_times": {"this_property": ["Our DFT code, r²SCAN single point with Bader charges (9 atoms, 384 k-points): 13 s on 16 vCPUs (AMD EPYC)."]}}